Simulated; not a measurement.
{"material": "amorphous Ge₂₈In₁₈Se₅₄", "nominal_atomic_percent": {"Ge": 28.0, "In": 18.0, "Se": 54.0}, "how_its_cells_were_made": "A learned potential (a NEP) cooled 6 melts of about 100 atoms (starting temperature 1200 K) at 0.7 to 2.1 K/ps, under 0.3 GPa, and another, PET-MAD, annealed them. VASP, in r²SCAN+rVV10 without spin, then relaxed each glass's atoms and volume at 0 K. The melts were cooled under a load, which was chosen to bring six trial glasses near their measured densities. So fast a quench leaves more disorder than a real glass has, and the composition may really crystallise or unmix.", "remarks": ["Some of these results are doubtful; see the notes after them."], "cell": "Number 5 of 5. One cell's values scatter about the glass's.", "atoms_in_the_cell": {"Ge": 28, "In": 18, "Se": 54}, "structure": {"method": "A learned potential's quench, last relaxed in r²SCAN+rVV10 by our DFT code.", "cubic_cell_side_angstrom": 13.943, "positions_angstrom": {"Ge": [[13.21, 3.15, 1.34], [3.24, 0.53, 8.15], [7.81, 8.41, 7.35], [12.98, 5.63, 1.31], [0.95, 8.7, 5.82], [4.68, 5.06, 9.92], [9.94, 3.68, 2.52], [4.07, 0.3, 11.75], [13.26, 13.33, 10.5], [6.91, 12.09, 8.55], [12.32, 9.81, 11.46], [9.39, 8.56, 10.24], [1.75, 13.36, 12.36], [10.81, 11.81, 12.68], [0.25, 12.02, 7.07], [1.21, 6.78, 2.68], [1.71, 2.45, 8.61], [2.62, 2.23, 0.64], [6.91, 6.62, 9.05], [12.04, 6.71, 13.05], [0.17, 10.23, 4.04], [4.07, 3.88, 6.77], [13.51, 0.07, 3.94], [4.38, 13.85, 6.0], [13.2, 5.32, 5.11], [6.27, 6.71, 12.29], [2.97, 5.72, 13.57], [7.34, 6.33, 4.86]], "In": [[12.79, 6.51, 8.97], [5.91, 2.3, 4.01], [5.08, 7.85, 2.51], [9.05, 0.51, 10.51], [9.63, 5.2, 7.46], [4.8, 10.72, 12.05], [9.2, 0.91, 5.65], [7.62, 10.63, 4.59], [7.73, 10.47, 0.96], [4.96, 13.36, 1.55], [1.5, 5.9, 8.51], [3.53, 10.67, 8.06], [12.18, 1.09, 7.56], [6.75, 3.07, 13.81], [10.63, 3.26, 12.8], [2.64, 4.35, 2.41], [0.62, 9.91, 0.64], [10.73, 11.61, 2.5]], "Se": [[11.29, 5.6, 3.15], [2.42, 13.73, 0.82], [5.86, 12.99, 12.86], [6.08, 8.97, 13.52], [2.66, 7.88, 0.95], [8.45, 11.98, 10.44], [1.81, 11.2, 2.73], [8.58, 3.34, 4.45], [12.82, 7.58, 6.16], [11.16, 1.78, 1.7], [1.45, 3.78, 6.62], [5.69, 11.04, 2.56], [5.12, 0.74, 9.63], [1.54, 9.04, 8.12], [0.82, 0.26, 6.1], [11.64, 8.92, 9.18], [8.73, 4.75, 0.8], [0.52, 2.54, 13.35], [8.77, 12.98, 3.94], [13.14, 8.58, 2.61], [5.55, 10.08, 9.57], [3.68, 0.7, 3.9], [8.63, 10.66, 7.1], [5.39, 5.44, 0.43], [6.85, 1.28, 1.78], [4.26, 2.49, 12.71], [4.61, 4.53, 4.38], [3.95, 7.02, 11.4], [8.0, 2.7, 11.51], [12.03, 4.37, 7.24], [2.01, 12.61, 9.04], [9.25, 9.36, 2.79], [0.03, 8.14, 12.51], [6.1, 8.48, 5.6], [11.73, 1.53, 5.07], [12.06, 12.52, 8.38], [12.27, 11.6, 4.72], [7.04, 4.94, 7.12], [10.35, 8.62, 12.63], [9.1, 12.6, 0.43], [12.28, 5.18, 11.23], [4.0, 6.21, 7.75], [4.46, 11.5, 5.81], [13.55, 1.91, 9.67], [11.33, 0.29, 11.91], [2.2, 10.91, 12.29], [2.56, 7.37, 4.77], [9.49, 7.36, 5.9], [0.56, 2.75, 3.29], [2.33, 3.97, 10.34], [12.6, 11.85, 0.55], [9.14, 6.01, 9.96], [6.45, 1.12, 6.34], [9.6, 1.74, 8.2]]}}, "density": {"method": "The volume that VASP's r²SCAN+rVV10 gave after the learned potential's quench.", "known_error": "It was about 4% under the measured density in 32 chalcogenide glasses and films.", "g_per_cm3": 5.12}, "thermal_conductivity": {"method": "Calculated by the harmonic theory of Allen and Feldman, in r²SCAN+rVV10 without spin, by our plane-wave PAW DFT code. That relaxed the cell's atoms again at its volume, to 0.003 eV/Å, and found its force constants by perturbation theory, at 300 eV and Γ. They were interpolated to 4×4×4 wavevectors, with the long-ranged forces of the Born charges. A mode's diffusivity sums its couplings to the others by the heat flux, and we gave that sum's delta function a Gaussian's standard deviation of 0.41 meV, which is four spacings of the lower half of the modes. The modes have Bose–Einstein statistics, and the structure is frozen at every temperature. Anharmonicity, the long free paths of sound waves, any electrons' heat and a film's interfaces are left out.", "known_error": "It usually reads low, and it failed its check on changes. For about 35 chalcogenide glasses and films at room temperature, it gave a median of about 0.75 of the measured value, and 0.6 to 1.15 for eight in ten. Most bulk selenides read about 0.7, as did Ge₂Sb₂Te₅, the best-measured film, while one laboratory's films and two Te-rich glasses mostly read high. It followed the changes among bulk Ge–Ga–Se glasses, but among like tellurides it did worse than assuming none. Other temperatures are unchecked, and many such glasses soften or crystallise below 600 K.", "at_300_k_w_per_m_k": 0.203, "along_x_y_and_z_at_300_k_w_per_m_k": [0.21, 0.181, 0.218], "by_temperature_w_per_m_k": {"100 K": 0.177, "150 K": 0.192, "200 K": 0.198, "250 K": 0.201, "300 K": 0.203, "400 K": 0.205, "500 K": 0.206, "600 K": 0.206}}, "dielectric_response": {"method": "Perturbation theory in r²SCAN+rVV10 by our DFT code, on one shifted k-point, with the ions' part from the harmonic modes at Γ. One soft mode can dominate that part in a cell.", "known_error": "These weren't checked against measurements, and defect levels in a quenched cell's gap can inflate them. In 99 chalcogenide cells the electronic constant was a median 6% above that of a method in VASP, and the static one 9%. In this cell, the program warned that the k-points may be too few for this response.", "electronic_dielectric_constant": 11.4, "static_dielectric_constant": 22.9, "mean_born_charges_e": {"Ge": 2.21, "In": 3.04, "Se": -2.16}}, "notes_on_the_results": {"remarks": ["1 of the 6 melts showed Bragg peaks at first, and ended amorphous only when cooled again, faster.", "1 of the 6 melts ended with crystallites or stacked layers, and is left out."]}, "run_times": ["r²SCAN+rVV10 relaxation, perturbation theory with a field and Allen–Feldman sums in our DFT code (100 atoms): 977 s on 16 vCPUs (AMD EPYC)."]}